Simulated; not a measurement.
{"formula": "MgMnV(PO4)2F2", "space_group": "P-1", "property": "refractive index and optical absorption", "method": {"name": "r²SCAN+U by independent particles, moved to HSE06's gap, without excitons, local fields, phonons or spin–orbit coupling", "program": "dft", "known_error": "We have no test on magnets, and in our tests on 54 other crystals with direct gaps over 1.2 eV, it missed the refractive index measured below the gap by 3% on average."}, "notes": ["HSE06 can hold up moments and open a false gap in a compound that is really a metal, as many with one d electron or a mixed valence are.", "The onsets share the error of HSE06's gap. In our tests on 44 magnetic insulators of 3d metals, HSE06 missed the measured gap, mostly an edge of absorption, by 0.7 eV on average, and was usually too wide.", "The remaining notes are on the crystal's structure and ground state.", "In our tests on oxides, the gap in r²SCAN with a U missed measured ones by 0.5 eV on average, and was about as often too wide as too narrow.", "r²SCAN+U can choose the wrong magnetic order, or give one to a crystal that really has none."], "caution": "Some of these results are doubtful; see the notes after them.", "structure": {"cell": {"a": 5.205, "b": 5.374, "c": 7.269, "alpha": 69.09, "beta": 70.59, "gamma": 89.32}, "sites": [["Mg", "1a", 0, 0, 0], ["Mn", "1c", 0, 0.5, 0], ["V", "1f", 0.5, 0, 0.5], ["P", "2i", 0.389, 0.6331, 0.2519], ["O", "2i", 0.1764, 0.6901, 0.1443], ["O", "2i", 0.318, 0.2816, 0.9099], ["O", "2i", 0.3466, 0.3351, 0.3884], ["O", "2i", 0.346, 0.8175, 0.3823], ["F", "2i", 0.1693, 0.8909, 0.7505]], "relaxed_in": "r²SCAN+U (U = 1.7 eV on Mn and 1 eV on V)", "starting_structure": "a calculated one from the Materials Project"}, "values": {"refractive_index_at_long_wavelengths": 1.95, "electronic_permittivity": 3.89, "refractive_index_at_589_nm": 1.32, "refractive_index_at_589_nm_by_polarisation": {"at 31° from c": 0.79, "at 6° from a": 1.44, "at 49° from b": 1.78}, "birefringence_at_long_wavelengths": 0.609, "birefringence_at_589_nm": 0.988, "abbe_number": null, "onset_of_direct_absorption_at_1_per_μm_eV": 1.52, "onset_above_band_gap_eV": 0.0, "onset_of_direct_absorption_at_10_per_μm_eV": 1.7, "direct_absorption_at_589_nm_per_μm": 13, "efficiency_of_an_ideal_solar_cell_0.5_μm_thick_by_direct_absorption_percent": 26.7}, "ground_state": {"method": "r²SCAN+U", "program": "dft", "energy_above_hull_meV_per_atom": 50, "magnetic_order": "antiferromagnetic"}, "notes_on_the_results": {"notes": ["Every transition is moved up by 1.06 eV, which makes the least direct gap 1.52 eV, as in HSE06. That is also its band gap.", "The transition across r²SCAN+U's least direct gap is weak: its Kane energy 2|p|²/m is 0.11 eV, as a mean over polarisations. No transition at that point up to 3.0 eV higher has a mean Kane energy of 1 eV.", "Some polarisation reaches 1 per μm at 1.52 eV, but from 2.28 to 2.55 eV none does, and only at 2.75 eV do they all. The first polarisation lies at 42° from b and the last at 52° from b, 87° apart. In between, the strongest absorption falls back to 0.00 per μm, at 2.42 eV.", "Up to 9 eV, the mean ε₂, smoothed, has 6 peaks, of which the lowest in energy and the most prominent are 3.9 at 1.8 eV, 2.1 at 3.9 eV, 1.8 at 4.8 eV and 1.3 at 6.0 eV.", "Light of 589 nm lies above the direct gap, so the index there is the real part of a complex one, which we haven't tested and which can change fast with the wavelength. The mean index doesn't rise from 656 nm to 486, where it is 1.82 and 1.77, so it has no Abbe number.", "The mean indices, the absorption, its onsets and the efficiency are from n and k averaged over the three principal polarisations, whose permittivities are the eigenvalues of the complex tensor. The electronic permittivity is the mean of those eigenvalues in the static limit, and so needn't be the mean index squared. At 589 nm the three polarisations have indices of 0.92, 1.26 and 1.78, and coefficients 4πk/λ of 32, 5.5 and 0.12 per μm. The principal polarisations aren't all linear here, so their indices differ from those of linear ones, which give the birefringence. The onsets that are given for single polarisations are for linear ones, which needn't be these. Where the polarisations differ much, a real film or powder can be far from their mean, depending on its grains' size and orientation. Strong transitions at lower photon energies push at least one polarisation's ε₁ near or below zero there. Local fields and those transitions' lifetimes would move and weaken that resonance, so the values at this wavelength are only rough.", "Sunlight (AM1.5G) offers 28.2 mA/cm² above the band gap of 1.52 eV, of which a film 500 nm thick on a mirror, with no reflection at its front, absorbs 23.7. With only the radiative loss of a perfect absorber with that gap, a film's efficiency would be 26.7%. That is as uncertain as the absorption near the edge.", "The shift exceeds the gap that it corrects, so the strength of the absorption near the edge is uncertain. Where that absorption is strong, the index is uncertain too, even at long wavelengths. In a magnet one shift for all transitions is crude, and those within an ion's own shell, which colour many such crystals, are missing."]}, "run_times": {"this_property": ["HSE06 single point with band energies (30 atoms, 24 k-points, bands at 6 k-points, spin-polarised): 1.7 min on 16 vCPUs (AMD EPYC).", "r²SCAN+U single point with independent-particle optics, 2 runs (30 atoms, 120 k-points, spin-polarised): 74 s (1 k-point for the optics, 54 empty bands) and 43 min (101 empty bands) on 16 vCPUs (AMD EPYC).", "Together these used 12 vCPU-hours."]}}